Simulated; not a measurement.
{"formula": "TbVO4", "space_group": "I4_1/amd", "property": "relaxed structure and ground state", "method": {"name": "LDA", "program": "our DFT code", "in_general": "The crystal is relaxed with density functional theory in our DFT code, a plane-wave PAW code, using LDA, the local density approximation, with spin. DFT starts from a learned potential's guess (PET-MAD or PET-OMat) where that lies near the starting structure, and from the starting structure too where the guess goes far. A few collinear magnetic orders are tried wherever a moment survives, and the relaxation keeps the starting symmetry unless such an order lowers it. All this is at 0 K, for perfectly ordered crystals, without zero-point energy, spin–orbit coupling, a Hubbard U or long-range dispersion forces.", "caveats": ["Holding 4f in the core can leave false steps in formation energy against La and Lu, which keep it in the valence. We haven't measured them in LDA. A frozen 4f shell overstates the lanthanides' contraction. In our r²SCAN tests against measured cells, insulators' volumes were typically 2% too large with Pr or Nd and 1 to 2% too small with Dy to Tm, against 0.5% too large with Y, La or Lu.", "Tb's filled 4f level can really lie above the anions' bands, and narrow the gap greatly. Tb₂O₃'s measured optical gap is 3.8 eV (quoted by Gillen et al., arXiv:1208.0503), while in our test HSE06 gave 5.1 with that shell frozen.", "Its PAW files were made for PBE, and in tests two programs' LDA formation energies typically differed by 0.01 eV per atom, and by 0.02 in oxides.", "Our PAW files hold the 4f electrons of Tb in the core, as those of a trivalent ion, so its 4f moments and levels are left out unless a method treats that shell by name."]}, "notes": ["Tb is calculated as trivalent, with its 4f electrons held in the core, so their moment and levels are left out. Its PAW file is pslibrary's, regenerated by Quantum ESPRESSO 7.5's atomic code with an added f projector that was set by agreement with VASP.", "Holding 4f in the core can leave false steps in formation energy against La and Lu, which keep it in the valence. We haven't measured them in LDA. A frozen 4f shell overstates the lanthanides' contraction. In our r²SCAN tests against measured cells, insulators' volumes were typically 2% too large with Pr or Nd and 1 to 2% too small with Dy to Tm, against 0.5% too large with Y, La or Lu. Tb's filled 4f level can really lie above the anions' bands, and narrow the gap greatly. Tb₂O₃'s measured optical gap is 3.8 eV (quoted by Gillen et al., arXiv:1208.0503), while in our test HSE06 gave 5.1 with that shell frozen."], "values": {"volume_Å3_per_atom": 12.89, "density_g_per_cm3": 5.88, "formation_energy_eV_per_atom": -3.346, "band_gap_eV": 2.93, "least_direct_gap_eV": 2.93, "magnetic_order_without_4f_moments": "none"}, "structure": {"origin_choice": 2, "cell": {"a": 7.067, "c": 6.195}, "sites": [["Tb", "4a", 0, 0.75, 0.125], ["V", "4b", 0, 0.25, 0.375], ["O", "16h", 0, 0.0658, 0.1998]], "relaxed_in": "LDA", "starting_structure": "a measured one from the Crystallography Open Database", "before_relaxation": {"space_group": "I4_1/amd", "origin_choice": 2, "cell": {"a": 7.177, "c": 6.329}, "sites": [["Tb", "4a", 0, 0.75, 0.125], ["V", "4b", 0, 0.25, 0.375], ["O", "16h", 0, 0.065, 0.201]]}}, "measured": ["Measured at an unlisted temperature: a = 7.177 Å and c = 6.329 Å (Fuess and Kallel, Journal of Solid State Chemistry 5, 11, 1972; COD 1526059). The relaxed volume is 5.1% smaller. In the measured cell, the relaxed fractional coordinates put every atom within 0.01 Å of its measured place."], "notes_on_the_results": {"notes": ["Relaxed TbVO₄: space group I4_1/amd, 12 atoms in the primitive cell, 12.89 Å³ per atom, 5.88 g/cm³", "Neighbours: Tb has 8 O (4 at 2.28 and 4 at 2.40 Å) [distorted TbO₈ triangular dodecahedron]. V has 4 O at 1.70 Å [VO₄ tetrahedron, angles 100 to 114°]. O has 1 V at 1.70 Å and 2 Tb at 2.28 and 2.40 Å. The shortest Tb–V distance is 3.10 Å, Tb–Tb 3.86 Å and V–V 3.86 Å.", "Formation energy: −3.346 eV per atom, from hcp Tb (space group P6_3/mmc), bcc V (space group Im-3m) and O₂ molecules.", "Magnetism: no moments survive from a start with parallel spins. Tb's 4f moment is left out, since its 4f electrons are held in the core.", "Band gap (LDA): 2.93 eV, direct, at Γ."]}, "run_times": {"this_calculation": ["Our DFT code, LDA single point, 2 runs (12 atoms): 11 s (256 k-points) and 13 s (4×4×4 k-mesh, spin-polarised) on 4 vCPUs (Intel Xeon).", "Our DFT code, LDA relaxation (12 atoms, 4×4×4 k-mesh, 5 steps): 7 s on 4 vCPUs (AMD EPYC).", "Our DFT code, LDA single point with band energies, 2 runs (12 atoms, 4×4×4 k-mesh): 2 s (bands at 9 k-points) and 5 s (bands at 60 k-points) on 4 vCPUs (AMD EPYC).", "Together these used 2.5 vCPU-minutes."]}}